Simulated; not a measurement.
{"what": "the Cl 2p, Ga 2p and O 1s XPS lines at a defect", "defect": "a dangling bond on Ga, backed by two As and one O", "passivant": "Cl", "place": "0.4 Å into the In₀.₅Ga₀.₅As from interface 1, the upper cation-terminated (001) face of In₀.₅Ga₀.₅As under Al₂O₃", "stack": "Al₂O₃ on cation-terminated In₀.₅Ga₀.₅As(001)", "series": ["XPS lines: one dangling bond's passivants (at H114, a dangling bond on Ga, backed by two As and one O) in a stack of Al₂O₃ on cation-terminated In₀.₅Ga₀.₅As(001), by the passivant"], "model": "The clean cell has 262 atoms and is 11.8 × 11.7 Å in the plane. It repeats 19 Å of In₀.₅Ga₀.₅As and 13 Å of amorphous Al₂O₃, with no vacuum. The cell is a periodic stack of 19 Å of In₀.₅Ga₀.₅As(001), at its own r²SCAN lattice in the plane, and 13 Å of amorphous Al₂O₃, of about 3.2 g/cm³. The alloy is ordered, with In and Ga in alternate planes that are normal to the interface. The channel's two faces have 19 In–O, 14 Ga–O and 2 Ga–H bonds. The film has just enough oxygen to close every shell. The learned potentials NEP89 and PET-MAD melted the film and cooled it over about 140 ps, with restraints that kept the faces' chosen bonds, the layers and a small dipole, and kept it from crystallising. It was chosen from several such quenches for a clean gap and a weak field in the channel, in r²SCAN. r²SCAN made and undid 12 defects in it, to let it settle, and relaxed its atoms and its period. A real interface has many local structures, and this is only one model. The disorder of so small a cell leaves a built-in field of about 0.5 V/nm in the film, in HSE06, which shifts its levels with depth.", "method": "XPS binding energies by ΔSCF in VASP 6.6.1, with plane waves to 420 eV and PAW potentials, in the screened hybrid HSE06, the meta-GGA r²SCAN and the GGA PBEsol, each self-consistent. A binding energy is the total energy with one core electron taken from one atom, less the ground state's, with the atoms held. The valence electrons relax about the hole. The hole is spherical and has no spin, and the other core electrons are frozen, so there are no multiplets, spin–orbit splittings, satellites or widths. The structures were relaxed beforehand in our DFT code's HSE06. The runs have the one k-point (¼, ¼, ¼). The electron leaves the cell, and the hole's periodic images are removed by this study's own solution of Komsa and Pasquarello's model, with the layers' calculated optical permittivities. That leaves a lone hole at its nearest interface, with the thick layer on each side going on for ever, and with any layer of under 8.5 Å between them as it is. No layer has free carriers. The defect has the lowest form that a search found near its site, from starts that were built by rule or proposed by learned potentials. It's named as it was built, and its bonds show what it became. Only a few of the added and near atoms have a hole. Most near ones were picked for a bond to an added atom or for the largest change of their potential in our DFT code, so they aren't typical. Each charge has the spin that a search for lower electronic states found in our DFT code, and keeps it with the hole. Of the charges that stayed at the defect, those given are up to three that HSE06 has lowest as the Fermi level crosses the gap of In₀.₅Ga₀.₅As, with the one at its top, and the neutral one of a bare O vacancy. None under −4 was tried, and those over +4 only for some impurities and added protons. The defect's own images are removed by that model too, with static permittivities, and its cell is lined up with the clean stack at the far atoms. The PAW files are Al_GW, As_GW, Cl_GW, Ga_d, H, In_d and O. VASP's warning from BRMIX comes once, as a charged cell's run starts from neutral atoms' densities, and is harmless there. Where mixing didn't settle, a run went on by direct minimisation, and any error from FEXCP is that first try's.", "known_errors": "Against measurements, this study's HSE06 values (r²SCAN's at metals) were off on average by 0.32 eV (28.4%) in 55 shifts of atoms at interfaces or defects (with the right sign in 50 of the 51 of 0.3 eV or more), 0.33 eV (12.1%) in 16 shifts between layers (with the right sign in 16 of the 16 of 0.3 eV or more) and 0.42 eV (42% of a typical shift of 1 eV) in 38 lines counted from another element's or from a metal's Fermi level. Our marks are 25% with nine right signs in ten for each of the first two groups, and 0.5 eV for the third. By those, the first misses. Without GeO₂'s values, whose miss led us to change Ge's PAW file, the first group was 0.29 eV (26.6%) off, and the first misses. 49 more measured values have no calculated one. A measured peak's assignment to a bonding is itself often inferred, and some were measured on another shell, as Ga's and Ge's 3d. Of the shifts in the first two groups, Ga's 6 were 0.39 eV (55%) off, too small; O's 12 were 0.50 eV (32.1%) off. As a test of the frozen core, HSE06's shifts between gas molecules were set against all-electron ΔSCF in PySCF: Cl 2p was, on average over 2 shifts, 0.04 eV (4%) too large; Ga 2p was, on average over 2 shifts, 0.08 eV (5%) too large; O 1s was, on average over 15 shifts, 0.02 eV (1%) off. In r²SCAN, a cell of twice the area moved six shifts in three clean stacks by up to 0.04 eV (4% of a shift of 1 eV), and a 4 × 4 mesh of k-points by up to 0.01. A shift between two layers includes this model's interface dipole. Its error can only be judged from the band offsets, which have the functional's own error too. In our DFT code's HSE06 its barrier for holes from In₀.₅Ga₀.₅As into amorphous Al₂O₃, as a mean over its interfaces, is 0.50 eV (19%) under one laboratory's measurement. Over this study's defects the size checks average 0.02, 0.03 and 0.07 eV at charges 0, ±1 and ±2 (about 9, 3 and 6% of the initial-state changes), though far-reaching forms have none. At ±3 and ±4, where few have one, the correction for the defect's images averages 0.4 eV (25%). No higher charge has one, so those are the least sure. ", "conventions": "A shift is positive where the binding energy is higher, and counts from a layer's mean line in the clean stack: Ga 2p from that of the In₀.₅Ga₀.₅As and O 1s from that of the amorphous Al₂O₃. A mean line is that of the layer's regular inner atoms, with their mean initial state and the mean screening of up to three of them. A shift's initial-state part is that of the core's Kohn–Sham level in the ground state, and its final-state part is the rest, which comes from how the hole is screened. Each binding energy is calculated as a difference from the same line in a gas, and put on an absolute scale by the measured Cl 2p₃/₂ at 207.22 eV in HCl (as given in Jolly, Lawrence Berkeley Laboratory report LBL-2565, 1974, on an old scale that is probably about 0.2 eV low) and O 1s at 539.9 eV in H₂O (as given in Huang, J. Chem. Theory Comput., 20, 7990, 2024). A shift uses no measured value. The valence edge of In₀.₅Ga₀.₅As is its bulk's, at the layer's middle in the clean stack, in each functional's own bands, and a crystal's includes spin–orbit coupling. Its distance from this cell's last filled level is our DFT code's, with r²SCAN's for PBEsol. A measurement from the Fermi level is higher by that level's height over the edge. An IAO charge is an atom's charge in our DFT code's intrinsic atomic orbitals, in HSE06, without the hole. Atoms keep their numbers in the clean stack. A depth counts from the plane that divides two layers, which an interface's own atoms can lie on either side of. Interface 1 is the upper cation-terminated (001) face of In₀.₅Ga₀.₅As under Al₂O₃. Interface 2 is the lower cation-terminated (001) face of In₀.₅Ga₀.₅As under Al₂O₃. Added atoms follow the last. A change is an atom's binding energy with the defect, less its own in the clean stack. Places in Å count from the defect's centre, with z across the layers.", "mean_lines_of_the_clean_stack": [{"line": "Ga 2p", "layer": "In₀.₅Ga₀.₅As", "inner_atoms": 20, "of_which_a_hole_counts_in_the_mean": 1, "shift_eV": "the zero", "Ga 2p binding energy from the valence edge of In₀.₅Ga₀.₅As, less that of gaseous GaCl₃ from the vacuum, eV": {"HSE06": -9.54, "r²SCAN": -9.33, "PBEsol": -9.05}, "standard_deviation_of_their_initial_state_shifts_in_PBEsol_eV": 0.04, "slope_of_the_layer's_initial_state_shifts_along_z_in_PBEsol_eV_per_nm": 0.04, "part of the line that is screening by the other layers, in the continuum model, eV": 0.02}, {"line": "O 1s", "layer": "amorphous Al₂O₃", "inner_atoms": 50, "of_which_a_hole_counts_in_the_mean": 3, "shift_eV": "the zero", "O 1s binding energy from the valence edge of In₀.₅Ga₀.₅As, eV": {"HSE06": 530.66, "r²SCAN": 530.93, "PBEsol": 531.13}, "standard_deviation_of_their_initial_state_shifts_in_PBEsol_eV": 0.35, "slope_of_the_layer's_initial_state_shifts_along_z_in_PBEsol_eV_per_nm": -0.34, "part of the line that is screening by the other layers, in the continuum model, eV": -0.15}], "the_same_atoms_in_the_clean_stack": [{"atom": "Ga102", "place": "0.5 Å into the In₀.₅Ga₀.₅As from interface 1", "bonds_angstrom": {"H114": 1.555, "O108": 1.911, "As94": 2.46, "As93": 2.585}, "iao_charge": 0.43, "Ga 2p shift, eV": {"HSE06": 0.02, "r²SCAN": 0.01, "PBEsol": -0.05}, "parts_of_PBEsol's_shift_eV": {"initial_state": -0.46, "final_state": 0.41}}, {"atom": "O111", "place": "1.3 Å into the amorphous Al₂O₃ from interface 1", "bonds_angstrom": {"Al202": 1.748, "Al145": 1.749, "In99": 2.152}, "bond_angles_degrees": [101, 112, 147], "iao_charge": -0.9, "O 1s shift, eV": {"HSE06": -0.56, "r²SCAN": -0.6, "PBEsol": -0.61}, "parts_of_PBEsol's_shift_eV": {"initial_state": 0.08, "final_state": -0.69}}], "with_the_defect": [{"charge": "0", "net_spin_moment_mu_B": 0, "Fermi levels at which our DFT code's HSE06 has it lowest of the charges that stayed at the defect, in eV over the valence edge of In₀.₅Ga₀.₅As where that layer comes nearest, in a gap of 0.52 eV": [0.0, 0.52], "place": "0.1 Å into the In₀.₅Ga₀.₅As from interface 1", "new_bonds_angstrom": {"Ga102–Cl263": 2.26}, "atoms_with_a_hole": [{"atom": "Cl263", "which": "added", "place": "0.5 Å into the amorphous Al₂O₃ from interface 1", "bonds_angstrom": {"Ga102": 2.259}, "iao_charge": -0.26, "Cl 2p₃/₂ binding energy from the valence edge of In₀.₅Ga₀.₅As, eV": {"HSE06": 197.92, "r²SCAN": 198.12, "PBEsol": 198.23}}, {"atom": "Ga102", "which": "bonded to the added Cl", "place": "0.6 Å into the In₀.₅Ga₀.₅As from interface 1", "bonds_angstrom": {"O108": 1.89, "Cl263": 2.259, "As94": 2.45, "As93": 2.527}, "iao_charge": 0.56, "Ga 2p shift, eV": {"HSE06": 0.57, "r²SCAN": 0.52, "PBEsol": 0.4}, "parts_of_PBEsol's_shift_eV": {"initial_state": -0.07, "final_state": 0.47}, "change_eV": {"HSE06": 0.55, "r²SCAN": 0.5, "PBEsol": 0.45}, "parts_of_PBEsol's_change_eV": {"initial_state": 0.39, "final_state": 0.06}}, {"atom": "O111", "which": "3.9 Å from the defect's centre", "place": "1.3 Å into the amorphous Al₂O₃ from interface 1", "bonds_angstrom": {"Al145": 1.741, "Al202": 1.742, "In99": 2.165}, "bond_angles_degrees": [100, 112, 147], "iao_charge": -0.9, "O 1s shift, eV": {"HSE06": -0.72, "r²SCAN": -0.76, "PBEsol": -0.76}, "parts_of_PBEsol's_shift_eV": {"initial_state": -0.11, "final_state": -0.65}, "change_eV": {"HSE06": -0.16, "r²SCAN": -0.15, "PBEsol": -0.15}, "parts_of_PBEsol's_change_eV": {"initial_state": -0.19, "final_state": 0.04}}], "near_atoms_angstrom": {"Ga102": [-0.49, -0.83, -0.59], "Cl263": [0.49, 0.83, 0.59], "O108": [-1.35, -2.11, 0.49], "As93": [-1.7, 0.88, -2.0], "As94": [1.16, -2.06, -1.92], "O182": [-0.61, -0.61, 3.1], "Al241": [-1.16, -2.2, 2.33], "O231": [2.3, -1.18, 2.39], "Al147": [1.13, -0.39, 3.5], "O111": [3.5, 0.96, 1.38], "In99": [3.04, 2.49, -0.09], "O115": [-3.1, 2.13, 1.37], "Al145": [3.84, -0.72, 1.67], "As96": [1.16, 3.78, -1.77], "O155": [1.81, 1.22, 3.82], "In101": [-3.13, -3.28, -0.14], "Al202": [3.16, 1.84, 2.85], "O184": [2.61, 3.27, 2.06], "Ga86": [-0.25, -3.36, -3.52]}, "PBEsol's initial-state changes of the near atoms' lines, with no hole, eV": {"Ga102 2p": 0.39, "O108 1s": 0.14, "As93 3d": 0.05, "As94 3d": 0.1, "O182 1s": -0.1, "Al241 2p": 0.04, "O231 1s": -0.06, "Al147 2p": 0.0, "O111 1s": -0.19, "In99 3d": -0.06, "O115 1s": -0.03, "Al145 2p": -0.09, "As96 3d": -0.04, "O155 1s": -0.04, "In101 3d": 0.08, "Al202 2p": -0.02, "O184 1s": 0.03, "Ga86 2p": 0.05}}], "agreement_of_the_functionals_on_the_changes": {"margin": 0.1, "all methods": {"on_each_atom's_sign": {"agree": 2, "disagree": 0}, "on_each_pair's_order": {"agree": 1, "disagree": 0}}, "r²SCAN against HSE06": {"on_each_atom's_sign": {"agree": 2, "disagree": 0}, "on_each_pair's_order": {"agree": 1, "disagree": 0}, "mean_difference": -0.02, "mean_absolute_difference_as_percent_of_the_mean_size": 8.5, "mean_absolute_difference_in_changes_between_atoms_as_percent_of_their_mean_size": 8.5}, "PBEsol against HSE06": {"on_each_atom's_sign": {"agree": 2, "disagree": 0}, "on_each_pair's_order": {"agree": 1, "disagree": 0}, "mean_difference": -0.045, "mean_absolute_difference_as_percent_of_the_mean_size": 15.5, "mean_absolute_difference_in_changes_between_atoms_as_percent_of_their_mean_size": 15.5}}, "median minutes for one hole on 32 CPUs, with each functional starting from the last one's orbitals": {"PBEsol": 6.2, "r²SCAN": 8.4, "HSE06": 47.5}, "run_times": ["single points of the ground state in VASP, in PBEsol, then r²SCAN, then HSE06, 2 runs (262 atoms): 5,598 to 5,646 s each on 32 vCPUs (AMD EPYC).", "single points with a core hole in VASP, in PBEsol, then r²SCAN, then HSE06, 9 runs (262 atoms): 3,309 to 5,017 s each on 32 vCPUs (AMD EPYC, Intel Xeon)."]}